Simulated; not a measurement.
{"property": "capture of carriers at a defect's level", "host": "α-quartz SiO₂", "formula": "SiO2", "space_group": "P3_221", "defect": "S on a site of O next to a vacancy of Si", "symbol": "S_O–v_Si", "level": "(+2/+1)", "series": ["Capture at the levels of S_O–v_Si in α-quartz SiO₂", "Capture at the (+2/+1) level of S_O in α-quartz SiO₂, alone and with a neighbouring defect", "Capture at the (+2/+1) level of v_Si in α-quartz SiO₂, alone and with a neighbouring defect"], "method": "Every value is calculated by DFT, and not measured, in our plane-wave PAW DFT code. Each is under its method's name: the screened hybrid HSE06; DD-r²SCAN, which is r²SCAN with a share of 1/ε∞ = 0.417 of unscreened exact exchange; the middle-range hybrid HISS; or plain r²SCAN, whose gap is too narrow. The cell has 144 sites, on r²SCAN's lattice, with one mean-value k-point and smooth cutoffs centred on 510 eV (HSE06 and HISS) and 540 eV (DD-r²SCAN and r²SCAN). Each charge's start came from a search of many sites, shapes and spins in r²SCAN and HSE06, on an earlier build. HSE06 relaxed those starts. To find two states that a downhill path joins, one charge's structure is then given the other charge and relaxed. Each method relaxed both states at those spins, and followed each along the line through the minima, with closed shells kept unpolarised. Lower electronic states were searched for at both minima's structures, and not at the other points. The points take a looser SCF tolerance than the default, which moved a test's energy by under 0.2 meV. Where the carrier leaves its orbital on the defect, the difference of the two curves is extended as a straight line. Levels have Kumagai and Oba's correction (Phys. Rev. B 89, 195205), and count from that method's own band edges. The ions beyond the cell are added, as a second vibration that a point charge displaces, to the relaxation energies, Huang–Rhys factors, light, barriers and cross-sections. Cross-sections follow Alkauskas, Yan and Van de Walle (Phys. Rev. B 90, 075202), on each method's anharmonic curves. All take HSE06's electron–phonon coupling with the bands within 26 meV of the edge, uncorrected for the cell's charge, and a point charge's Sommerfeld factor at HSE06's harmonic mean mass. That analysis is by our own code. There is no spin–orbit coupling, dispersion term, vibrational entropy or narrowing of the gap by vibrations.", "lab_check": {"result": "This kind missed most of the marks that were set before it was compared with measurements. Only its levels passed. The figures are HSE06's, mostly for Si, Ge and GaN, and no gate oxide or silicon nitride was checked.", "levels": "Passed in HSE06 and DD-r²SCAN, and missed in the other two. 55 of 57 were found, and missed by 0.13 eV on average (10% of the gap), and by up to 0.67. DD-r²SCAN's missed by 0.13, HISS's by 0.18 and r²SCAN's by 0.28. Differences within a host missed by 0.14 eV, which is 90% of their mean size, though those over 0.2 eV had the right sign in 93% of pairs. The only three in oxides (Ga₂O₃ and ZnO) were all about 0.4 eV too shallow (34 to 71% of their depth). HSE06's gaps of GaN and AlN are 8% too narrow, and the other hybrids' 5 to 16% too wide. Oxides' gaps may be further off.", "relaxation_energies": "Missed. 20 were too large by 0.17 eV on average (53% of the measured mean), as an offset and not a factor, and the other hybrids' were larger still. In GaN about 0.07 eV of that comes from how the measured ones are defined. Changes within a host were good to 28%, and those over 0.1 eV had the right sign in 96% of pairs. Ten phonon energies were 37% too low, largely as they leave out the ions beyond the cell.", "light": "Missed. All 16 energies were too low, by 0.45 eV on average (17%; DD-r²SCAN's missed by 12% and HISS's by 11%) and by up to 1.3 in ZnO, though changes over 0.2 eV within a host all had the right sign. Ten widths in GaN were within 11% on average, but their order was unreliable.", "cross_sections": "Missed badly. 30 of 44 got a value. The 16 that release under three times their relaxation energy were off by a median factor of 10, and by up to 10⁵. The other 14 were off by a median factor of about 6,000, and by up to 10¹⁰ or more, nearly all too low, as were all 7 at attractive centres.", "barriers": "Missed. The cross-sections' own had a value for only 11, which missed by 0.02 eV on average, or as much as their size. Of the 16 classical barriers on the curves, 8 were under 0.1 eV, and the rest were 0.12 to 2.3 eV. So a high barrier or a small cross-section here doesn't show that the real capture is slow."}, "known_error": "A random sample, of 69 levels of 25 defects, was repeated in HSE06 in a cell about twice as large, at one k-point. In gaps over 2 eV the levels moved by 0.3% of the gap on average, the relaxation energies by 1.5% of their mean and the barriers by 5% of theirs. In narrower gaps those were 1.3%, 7% and 27%, the last mostly in a few cases. Cross-sections typically moved under twofold, but at worst by over 10⁵ (in Ge). By the later, fuller set of those repeats, about one in nine distances between the minima, and one in seven Huang–Rhys factors, moved by 10% or more. Searching 26 crossings in all coordinates changed their barriers by about 20% of their mean, and lowered 5 by over 0.1 eV. In a small cell, VASP's HSE06 repeated 172 sums of the two relaxation energies to 0.3% of their mean in the wider gaps, and to 0.5% in the narrower. In one more it ended in another electronic state, and was 55% higher. A barrier that rests on an extended curve is rough. Searching 61 defects again, with three times the random moves, found a lower state at 7 of their 183 stable charges (4%).", "definitions": "Q is the mass-weighted distance along the straight line from the higher charge's minimum (x = 0) to the lower's (x = 1). A charge's relaxation energy is its energy at the other's structure above its own minimum. Its phonon energy is from the cell's curvature along Q about that minimum, and its Huang–Rhys factor counts the phonons in its relaxation. A barrier on the curves is the least classical energy at which the two states meet, with the carrier at its band's edge. Tunnelling or a crossing off the line can make a real activation energy far lower, and a repulsive centre's field adds to it. Marcus's is (released − λ)²/4λ, for the mean relaxation energy λ, where the two are within twofold. A capture is inverted if it releases more than the final charge's relaxation energy. Light's energies are vertical ones, between the level and that band's edge. They're given where they lie in the gap and both charges keep the carrier on the defect, and don't show that it glows. A width is at half height, for a Gaussian. It takes one vibration along the line for all those in the cell, and so is narrower than they would give wherever soft and stiff ones both take part. A cross-section is for direct capture by many phonons alone, into one final structure, and is the coefficient over √(3kT/m), with the density-of-states mass. It leaves out capture through excited or hydrogen-like states, other vibrations, Auger capture and light, so a real one can be far larger. The carrier is taken to be in its band, though many oxides trap holes by themselves. A host's atom between the sites, with an empty site beside it, has sometimes just swung aside by about 1 Å, with its bonds whole. A small v is a vacancy.", "notes_with_values_in_HSE06_unless_they_name_another_method": ["Some of these results are doubtful; see the notes after them."], "band_gap_eV": {"HSE06": 7.82, "DD-r²SCAN": 10.58, "HISS": 8.97, "r²SCAN": 6.61}, "level_above_valence_band_eV": {"HSE06": 4.99, "DD-r²SCAN": 6.79, "HISS": 5.82, "r²SCAN": 3.95}, "distance_between_the_minima_u½Å": {"HSE06": 2.91, "DD-r²SCAN": 2.89, "HISS": 2.89, "r²SCAN": 3.05}, "longest_move_of_an_atom_Å": {"HSE06": 0.32, "DD-r²SCAN": 0.31, "HISS": 0.32, "r²SCAN": 0.35}, "part_of_each_relaxation_energy_from_ions_beyond_the_cell_eV": 0.33, "states": [{"charge": 2, "net_spin_μB": 0, "structure_in_HSE06": "One Si lies between the sites, with 4 O at 1.58 to 1.81 Å. One S lies between the sites, with 3 O at 1.53 to 1.55 Å. A 2-fold site of O is empty, 2.98 Å from the Si and 2.84 Å from the S. A 4-fold site of Si is empty, 4.40 Å from the Si and 1.26 Å from the S. A 4-fold site of Si is empty, 1.36 Å from the Si and 4.20 Å from the S. Those two atoms are 5.48 Å apart.", "relaxation_energy_eV": {"HSE06": 2.89, "DD-r²SCAN": 3.12, "HISS": 3.09, "r²SCAN": 2.73}, "phonon_energy_meV": {"HSE06": 73, "DD-r²SCAN": 75, "HISS": 75, "r²SCAN": 69}, "Huang_Rhys_factor": {"HSE06": 38.0, "DD-r²SCAN": 40.0, "HISS": 40.0, "r²SCAN": 37.0}}, {"charge": 1, "net_spin_μB": 1, "structure_in_HSE06": "One Si lies between the sites, with 4 O at 1.58 to 1.82 Å. One S lies between the sites, with 2 O at 1.56 to 1.58 Å. A 2-fold site of O is empty, 2.96 Å from the Si and 2.97 Å from the S. A 4-fold site of Si is empty, 4.38 Å from the Si and 1.41 Å from the S. A 4-fold site of Si is empty, 1.35 Å from the Si and 4.34 Å from the S. Those two atoms are 5.61 Å apart.", "relaxation_is_a_rough_one_from_an_extended_curve_in": "HSE06, HISS and r²SCAN", "relaxation_energy_eV": {"HSE06": 2.49, "DD-r²SCAN": 2.57, "HISS": 2.6, "r²SCAN": 2.36}, "phonon_energy_meV": {"HSE06": 42, "DD-r²SCAN": 44, "HISS": 44, "r²SCAN": 40}, "Huang_Rhys_factor": {"HSE06": 54.0, "DD-r²SCAN": 54.0, "HISS": 55.0, "r²SCAN": 53.0}}], "electron_capture": {"reaction": "S_O–v_Si(+2) + e⁻ → S_O–v_Si(+1)", "centre": "attractive", "energy_released_eV": {"HSE06": 2.83, "DD-r²SCAN": 3.79, "HISS": 3.15, "r²SCAN": 2.66}, "barrier_rests_on_an_extended_curve_in": "HSE06, DD-r²SCAN, HISS and r²SCAN", "barrier_on_the_curves_eV": {"HSE06": 0.02, "HISS": 0.05, "r²SCAN": 0.02}, "Marcus's_barrier_eV": {"HSE06": 0.0, "DD-r²SCAN": 0.08, "HISS": 0.01, "r²SCAN": 0.0}, "emitted_light_eV": {"DD-r²SCAN": 1.22}, "its_width_at_0_K_eV": {"DD-r²SCAN": 0.81}, "absorbed_light_that_frees_the_carrier_eV": {"HSE06": 5.72, "DD-r²SCAN": 6.91, "HISS": 6.24, "r²SCAN": 5.38}, "direct_multiphonon_cross_section_at_300_K_cm²": {"HSE06": 1.4e-14, "DD-r²SCAN": 1.9e-16, "HISS": 7.6e-15, "r²SCAN": 1.7e-14}, "its_range_among_the_hybrids_in_decades": 1.9, "in_HSE06": {"coupling_eV_per_u½Å": 0.0066, "coupling_taken_at": "S_O–v_Si(+1)", "Sommerfeld_factor_at_300_K": 51.0, "coefficient_at_300_K_cm³_per_s": 2.3e-07, "cross_section_cm²": {"150 K": 2.7e-14, "450 K": 9.1e-15}, "its_activation_energy_near_300_K_eV": -0.03}}, "hole_capture": {"reaction": "S_O–v_Si(+1) + h⁺ → S_O–v_Si(+2)", "centre": "repulsive", "energy_released_eV": {"HSE06": 4.99, "DD-r²SCAN": 6.79, "HISS": 5.82, "r²SCAN": 3.95}, "Marcus's_barrier_eV": {"HSE06": 0.49, "DD-r²SCAN": 1.36, "HISS": 0.78, "r²SCAN": 0.2}, "emitted_light_eV": {"HSE06": 2.11, "DD-r²SCAN": 3.67, "HISS": 2.73, "r²SCAN": 1.23}, "its_width_at_0_K_eV": {"HSE06": 0.83, "DD-r²SCAN": 0.89, "HISS": 0.88, "r²SCAN": 0.77}, "absorbed_light_that_frees_the_carrier_eV": {"DD-r²SCAN": 9.36}, "doubts_on_the_cross_section": "A point charge overstates the repulsion of so heavy or weakly screened a carrier.", "direct_multiphonon_cross_section_at_300_K_cm²": {"HSE06": "under 1e-24", "DD-r²SCAN": "under 1e-24", "HISS": "under 1e-24", "r²SCAN": "under 1e-24"}, "in_HSE06": {"coupling_eV_per_u½Å": 0.012, "coupling_taken_at": "S_O–v_Si(+1)", "Sommerfeld_factor_at_300_K": 4.2e-10}}, "agreement_between_methods": {"the_level_lies": {"in the gap's upper half": "HSE06, DD-r²SCAN, HISS and r²SCAN"}, "the_lower_barrier_on_the_curves_is": {"the electron's": "HSE06, DD-r²SCAN, HISS and r²SCAN"}, "the_electron's_capture_is": {"inverted": "HSE06, DD-r²SCAN, HISS and r²SCAN"}, "the_hole's_capture_is": {"inverted": "HSE06, DD-r²SCAN, HISS and r²SCAN"}, "range_of_λ_among_the_hybrids_as_percent_of_its_mean": 6}, "atoms_in_HSE06": {"orbital_that_takes_the_carrier": "By Löwdin's projections at x = 0.5 and one k-point, which can make like atoms differ, it has 56% on S1 (mostly p), 25% on O2 (mostly p), 6% on O1 (mostly p) and 6% on O3 (mostly p), and 0% on the half of the atoms that is furthest from the defect.", "bonds_and_near_distances_that_change_most_Å_from_+2_to_+1": ["O2–S1 1.550 → 2.076", "O1–O2 2.358 → 2.561", "O3–O2 2.399 → 2.594", "Si2–O2 1.709 → 1.588", "O1–O3 2.375 → 2.465", "Si2–O9 1.586 → 1.632", "Si3–O3 1.703 → 1.663", "O8–Si2 1.603 → 1.642", "Si4–O1 1.697 → 1.658"], "columns": "atom | place at x = 0, in Å from the defect's middle | move to x = 1, in Å | moments at x = 0 and 1, in μB | Bader charges likewise", "nearest_atoms": ["Si1 | -1.45 1.64 -1.77 | 0.01 -0.01 0.01 | 0.00 0.00 | 3.33 3.33", "S1 | 0.91 -2.10 1.47 | -0.07 -0.04 0.24 | 0.00 0.49 | 2.72 1.79", "O1 | -0.31 -1.21 1.71 | -0.09 0.03 -0.02 | 0.00 0.07 | -1.48 -1.47", "O2 | 0.94 -2.10 -0.08 | 0.01 0.17 -0.28 | 0.00 0.28 | -1.46 -1.34", "O3 | 2.06 -1.13 1.80 | 0.00 -0.01 0.04 | 0.00 0.06 | -1.47 -1.45", "O4 | -1.80 2.29 -0.38 | -0.01 0.00 0.01 | 0.00 0.00 | -1.67 -1.67", "O5 | -1.85 0.12 -1.85 | 0.01 -0.01 0.01 | 0.00 0.00 | -1.66 -1.66", "O6 | 0.07 1.83 -2.24 | 0.01 0.00 0.02 | 0.00 0.00 | -1.66 -1.66", "O7 | -2.39 2.61 -2.98 | 0.01 -0.01 0.01 | 0.00 0.00 | -1.70 -1.70", "O8 | 2.77 -3.85 0.30 | -0.03 0.06 -0.04 | 0.00 0.00 | -1.67 -1.67", "Si2 | 1.91 -3.24 -0.91 | -0.07 0.13 -0.03 | 0.00 0.02 | 3.34 3.32", "Si3 | 3.34 -1.46 2.88 | -0.02 0.00 0.01 | 0.00 0.01 | 3.34 3.34", "Si4 | -1.70 -1.19 2.69 | -0.01 0.03 0.01 | 0.00 0.01 | 3.35 3.34", "O9 | 2.81 -2.50 -1.98 | 0.07 -0.10 -0.11 | 0.00 0.01 | -1.67 -1.67"]}, "curves_in_HSE06": {"columns": "x | Q in u½Å | the cell's energy in eV above its own minimum, of S_O–v_Si(+2) | of S_O–v_Si(+1). Brackets mark a point that the curve leaves out, as one charge's electrons are changing their state there or before it, and a dash one that wasn't obtained.", "points": ["-0.55 | -1.59 | 2.656 | –", "-0.43 | -1.25 | 1.446 | –", "-0.30 | -0.88 | 0.634 | (2.590)", "-0.19 | -0.56 | 0.231 | (2.191)", "0.00 | 0.00 | 0.000 | (1.869)", "0.25 | 0.73 | 0.260 | 1.155", "0.50 | 1.46 | 0.863 | 0.495", "0.75 | 2.18 | 1.652 | 0.118", "1.00 | 2.91 | 2.554 | 0.000", "1.27 | 3.69 | 3.604 | 0.123", "1.60 | 4.66 | 4.986 | 0.573", "1.96 | 5.71 | 6.547 | 1.371", "2.37 | 6.89 | 8.288 | 2.571"]}, "host_crystal": {"primitive_cell_Å": ["4.9192 0.0000 0.0000", "-2.4596 4.2602 0.0000", "0.0000 0.0000 5.4160"], "supercell_matrix": [[-2, 1, 0], [-2, -3, 0], [2, 1, 2]], "nearest_image_Å": 13, "means_over_directions_in_r²SCAN": {"optical_permittivity": 2.4, "static_permittivity": 4.5, "mean_longitudinal_optical_phonon_meV": 124}, "masses_of_one_band_and_valley_in_HSE06": {"electron": {"density_of_states": 0.49, "harmonic_mean": 0.49}, "hole": {"density_of_states": 4.2, "harmonic_mean": 3.0}}}, "notes_on_the_results": {"notes_with_values_in_HSE06_unless_they_name_another_method": ["In S_O–v_Si(+2), S has left its site.", "In S_O–v_Si(+1), S has left its site.", "S_O–v_Si(+1) is never the lowest charge (a negative U), by at least 1.13 eV: +2 and 0 are equal at 3.86 eV from the valence band's edge.", "A level that involves a strongly relaxed state can depend on the cell. "]}, "run_times": ["HSE06 relaxation and search for lower electronic states in our DFT code, 3 runs (143 atoms): 18 to 33 s each on one H100.", "HSE06 in our DFT code: both charges' relaxations, the points of both curves, and the searches for lower electronic states (143 atoms): 135 s on one H100.", "HSE06 relaxation of the perfect supercell, and band edges in the primitive cell, in our DFT code (144 atoms): 15 s on one H200.", "HSE06 electron–phonon couplings with the band edges in our DFT code (143 atoms): 75 s on one H100.", "DD-r²SCAN in our DFT code: both charges' relaxations, the points of both curves, and the searches for lower electronic states (143 atoms): 191 s on one H100.", "DD-r²SCAN relaxation of the perfect supercell, and band edges in the primitive cell, in our DFT code (144 atoms): 14 s on one H200.", "HISS in our DFT code: both charges' relaxations, the points of both curves, and the searches for lower electronic states (143 atoms): 186 s on one H100.", "HISS relaxation of the perfect supercell, and band edges in the primitive cell, in our DFT code (144 atoms): 24 s on one H200.", "r²SCAN in our DFT code: both charges' relaxations, the points of both curves, and the searches for lower electronic states (143 atoms): 561 s on 32 vCPUs (AMD EPYC 9755).", "r²SCAN relaxation of the perfect supercell, and band edges in the primitive cell, in our DFT code (144 atoms): 10 s on 32 vCPUs (AMD EPYC)."]}